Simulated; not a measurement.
{"formula": "NaCuIn2Se4", "space_group": "I-4", "property": "effective masses", "method": {"name": "r²SCAN+rVV10 without spin–orbit coupling or phonons, as the bare bands' conductivity masses, averaged over each edge's carriers at 300 K", "program": "The DFT code and BoltzTraP2 26.3.1"}, "notes": ["A carrier's mass is the harmonic mean over directions.", "The distance to the next band is the least at one k-point, among the states within 0.1 eV of the edge.", "Spin–orbit coupling on its heavy atoms can change the masses markedly.", "The remaining notes are on the crystal's structure and ground state.", "r²SCAN+rVV10 puts Cu's and Ag's filled d levels too high, so such a compound's gap is typically 0.6 to 1.1 eV too narrow, and can close."], "caution": "Some of these results are doubtful; see the notes after them.", "structure": {"cell": {"a": 6.039, "c": 11.804}, "sites": [["Na", "2a", 0, 0, 0], ["Cu", "2c", 0, 0.5, 0.25], ["In", "2b", 0, 0, 0.5], ["In", "2d", 0, 0.5, 0.75], ["Se", "8g", 0.2261, 0.2518, 0.364]], "relaxed_in": "r²SCAN+rVV10", "starting_structure": "a calculated one from the Open Quantum Materials Database"}, "values": {"electron_mass_mₑ": 0.12, "electron_density_of_states_mass_mₑ": 0.11, "effective_density_of_conduction_states_at_300_K_per_cm3": 9.3e+17, "conduction_bottom_at": "Γ", "distance_to_the_next_conduction_band_eV": 1.83, "hole_mass_mₑ": 1.2, "hole_masses_by_direction_mₑ": {"in the ab plane": 1.4, "along c": 0.9}, "hole_density_of_states_mass_mₑ": 1.3, "effective_density_of_valence_states_at_300_K_per_cm3": 3.9e+19, "valence_top_at": "Γ", "distance_to_the_next_valence_band_eV": 0.03}, "ground_state": {"method": "r²SCAN+rVV10", "program": "dft", "energy_above_hull_meV_per_atom": 56, "magnetic_order": "none"}, "notes_on_the_results": {"notes": ["The gap of these bands, 0.58 eV, is well under HSE06's with spin–orbit coupling, 1.33, so a light band's mass is probably too light."], "on_the_method": {"known_error": "These bands' gap is far from HSE06's, which our tests don't cover, and a light band's mass can then be off by a factor of two or more."}}, "run_times": {"this_property": ["r²SCAN+rVV10 single point with band energies (8 atoms, 5×5×5 k-mesh, bands at 39 k-points): 26 s on 4 vCPUs (Intel Xeon).", "r²SCAN+rVV10 single point with band energies, 5 runs (8 atoms, 5×5×5 k-mesh): from 8 s (bands at 177 k-points) to 28 s (bands at 320 k-points) on 16 vCPUs, summing to 94 s.", "BoltzTraP2, band interpolation and Boltzmann transport (8 atoms, 4 bands, 529 irreducible k-points): 15 s on 4 vCPUs (Intel Xeon).", "Together these used 28 vCPU-minutes."]}}